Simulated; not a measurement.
{"formula": "AuInS2", "space_group": "R-3m", "property": "lattice thermal conductivity", "of": {"temperature_K": 600}, "method": {"name": "the phonons' Boltzmann equation with three-phonon, four-phonon and isotope scattering, and wave-like tunnelling between branches, on forces from r²SCAN", "program": "The DFT code, phono3py 4.13 and FourPhonon 1.3, with our own scripts for the force constants", "known_error": "In our test of r²SCAN near 300 K on 44 crystals that are bonded in three dimensions, it lay typically 13% above single crystals' measured values and 50% above polycrystals', and one in ten was off by a factor of 2."}, "notes": ["The crystal is taken as perfectly ordered, and any mixing of its elements on one kind of site, as in a solid solution, would usually lower the conductivity, and greatly if their masses differ widely.", "The conductivity is a mean over directions, for the perfect lattice as it is at 0 K, whether or not that survives to this temperature.", "The force constants were fitted to the forces in 108 randomly displaced supercells, with Born charges found by perturbation theory with r²SCAN.", "The strongest bonds set the cubic forces' share, which says little of a loosely held atom.", "The carriers' medians are weighted by the heat that each mode carries, and that of the free path needn't be the product of the other two. These medians follow whichever modes still carry the heat, so more scattering can raise them.", "The carriers' speed along a direction is only its part that way, and the figures that name no direction are of the mean.", "Branches are counted from the lowest at each wavevector.", "The phonons' mesh has 3,969 wavevectors, and a listed mode's share of the heat is that of all its equivalent wavevectors together. The modes nearest Γ also stand for the longer waves that the mesh misses, so their shares, and those of the lowest frequencies, depend on the mesh. The four-phonon rates are sampled at random, so the lifetime and share of a mode that is scattered mostly that way can be far off.", "Tunnelling between branches is in the conductivity, and is left out of the shares of the heat and of the medians.", "Wavevectors q are in the reciprocal axes of the conventional cell.", "The values leave out spin–orbit coupling.", "The remaining notes are on the crystal's structure and ground state.", "The gap in r²SCAN is typically 20 to 30% too narrow, by our tests."], "caution": "Some of these results are doubtful; see the notes after them.", "values": {"conductivity_W_per_m_K": 4.6, "conductivity_by_axis_W_per_m_K": {"a": 3.2, "b": 3.2, "c": 7.3}, "isotopically_pure_conductivity_W_per_m_K": 4.6, "conductivity_in_100_nm_grains_W_per_m_K": 3.0, "conductivity_by_axis_within_one_100_nm_grain_W_per_m_K": {"a": 2.1, "b": 2.1, "c": 4.9}, "frequency_below_which_heat_is_carried_in_100_nm_grains_cm-1": {"50%": 46, "90%": 132}, "percent_of_heat_by_the_lowest_three_branches_in_100_nm_grains": 64, "lattice_thermal_diffusivity_mm2_per_s": 2.7, "isochoric_heat_capacity_MJ_per_m3_K": 1.7, "heat_carriers": {"median_free_path_nm": 37, "median_speed_km_per_s": 2.1, "median_lifetime_ps": 19, "percent_of_heat_capacity_that_carries_half_the_heat": 1.7}, "heat_carriers_along_the_best_direction": {"median_speed_km_per_s": 2.2, "median_lifetime_ps": 18, "percent_of_heat_capacity_that_carries_half_the_heat": 0.96}, "heat_carriers_along_the_worst_direction": {"median_speed_km_per_s": 1.4, "median_lifetime_ps": 22, "percent_of_heat_capacity_that_carries_half_the_heat": 0.69}, "frequency_below_which_heat_is_carried_cm-1": {"50%": 36, "90%": 107}, "percent_of_heat_by_frequency_cm-1": {"0 to 20": 18, "20 to 40": 37, "40 to 60": 16, "60 to 80": 10, "80 to 100": 7, "100 to 120": 5, "120 to 140": 1, "140 to 160": 1, "160 to 180": 0, "over 180": 5}, "percent_of_heat_by_branch": {"1": 20, "2": 24, "3": 31, "4": 7, "5": 12, "6": 2, "7 to 12": 5}, "modes_that_carry_the_most_heat": [{"branch": 3, "at": "q = (1/21, 0, 0)", "equivalent_wavevectors": 6, "frequency_cm-1": 16, "speed_km_per_s": 3.2, "lifetime_ps": 130, "percent_of_heat": 3.5}, {"branch": 3, "at": "q = (1/21, 0, 1/3)", "equivalent_wavevectors": 6, "frequency_cm-1": 32, "speed_km_per_s": 5.6, "lifetime_ps": 38, "percent_of_heat": 2.8}, {"branch": 3, "at": "q = (0, 1/21, 1/3)", "equivalent_wavevectors": 6, "frequency_cm-1": 32, "speed_km_per_s": 5.8, "lifetime_ps": 36, "percent_of_heat": 2.8}, {"branch": 3, "at": "q = (1/21, 1/21, 1/3)", "equivalent_wavevectors": 12, "frequency_cm-1": 36, "speed_km_per_s": 4.6, "lifetime_ps": 32, "percent_of_heat": 2.6}, {"branch": 2, "at": "q = (1/21, 0, 0)", "equivalent_wavevectors": 6, "frequency_cm-1": 9, "speed_km_per_s": 1.8, "lifetime_ps": 240, "percent_of_heat": 2.1}, {"branch": 2, "at": "q = (1/21, 0, 1/3)", "equivalent_wavevectors": 6, "frequency_cm-1": 16, "speed_km_per_s": 2.5, "lifetime_ps": 110, "percent_of_heat": 1.6}, {"branch": 3, "at": "q = (0, 0, 1/3)", "equivalent_wavevectors": 2, "frequency_cm-1": 31, "speed_km_per_s": 6.0, "lifetime_ps": 38, "percent_of_heat": 1.4}, {"branch": 1, "at": "q = (0, 1/21, 1/3)", "equivalent_wavevectors": 6, "frequency_cm-1": 12, "speed_km_per_s": 1.9, "lifetime_ps": 170, "percent_of_heat": 1.4}], "heat_capacity_weighted_anharmonic_linewidth_percent_of_frequency": 3.7, "cubic_forces_at_classical_thermal_displacements_percent_of_harmonic": 27, "four_phonon_percent_of_heat_carrying_phonons_scattering": 18, "tunnelling_percent_of_conductivity": 3}, "structure": {"cell": {"a": 3.882, "c": 21.91}, "sites": [["Au", "3a", 0, 0, 0], ["In", "3b", 0, 0, 0.5], ["S", "6c", 0, 0, 0.1042]], "relaxed_in": "r²SCAN", "starting_structure": "a calculated one from the Open Quantum Materials Database"}, "ground_state": {"method": "r²SCAN", "program": "dft", "energy_above_hull_meV_per_atom": 0, "magnetic_order": "none"}, "notes_on_the_results": {"notes": ["The conductivity would be 24% higher without four-phonon scattering, and 1% lower in the relaxation-time approximation.", "Our own correction for the longest sound waves, which phono3py's mesh samples poorly, gives 8% of the conductivity.", "The grains' walls are taken to scatter every phonon. The conductivity in grains includes 0.13 W/(m K) of tunnelling, which was calculated again with the walls' scattering added to the modes' widths. The values by axis within one grain include tunnelling.", "By the fitted force constants, the lowest optical mode at Γ is 66 cm⁻¹, moving the atoms mostly perpendicular to c, with 46% of its kinetic energy on Au and 46% on In; and the lowest mode of the waves that double the cell, at q = (0, 0, 3/2), is 20 cm⁻¹, moving the atoms mostly perpendicular to c, with 68% of its kinetic energy on In and 32% on S. Under 40 cm⁻¹ the fit can be off by tens of cm⁻¹, and can hide a weak instability. A mode can be low because its atoms are heavy, so these shares needn't show which atom is held most loosely.", "A separate calculation of its harmonic spectrum, by frozen waves, found no imaginary mode at its own wavevectors."]}, "run_times": {"this_property": ["Drawing of randomly displaced supercells: 1 s on 4 vCPUs (AMD EPYC).", "r²SCAN single point, 26 runs (32 atoms): from 8 s (12 k-points) to 17 s (24 k-points) on 16 vCPUs (AMD EPYC), summing to 4.6 min.", "r²SCAN single point, 86 runs: from 12 s (16 atoms, 18 k-points) to 28 s (24 atoms, 18 k-points) on 4 vCPUs (AMD EPYC), summing to 28 min.", "r²SCAN DFPT permittivity and Born charges with their ground state (4 atoms, 256 k-points, further k-points of its own for the field's response): 31 s on 4 vCPUs (AMD EPYC).", "phono3py and FourPhonon, phonon Boltzmann transport with three-phonon scattering and randomly sampled four-phonon processes, after a fit of force constants to given forces (4 atoms, 3,969 three-phonon q-points): 5.1 min on 16 vCPUs (AMD EPYC).", "Together these used 4.5 vCPU-hours."]}}